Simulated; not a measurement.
{"formula": "Cs2Li2TiSe4", "space_group": "C222", "property": "band gap", "method": {"name": "HSE06, without phonons or spin–orbit coupling, but for the values that name the coupling", "program": "dft", "known_error": "In our tests on 150 semiconductors to which it gave 1 to 4 eV, HSE06 missed the measured gap by 0.3 eV on average, and was up to about 1 eV too narrow in ionic ones."}, "notes": ["Coordinates of k are in the reciprocal axes of the conventional cell."], "structure": {"cell": {"a": 6.212, "b": 13.933, "c": 6.195}, "sites": [["Cs", "4k", 0.25, 0.25, 0.2701], ["Li", "2a", 0, 0, 0], ["Li", "2c", 0.5, 0, 0.5], ["Ti", "2b", 0, 0.5, 0], ["Se", "8l", 0.2263, 0.4042, 0.7754]], "relaxed_in": "r²SCAN+rVV10", "starting_structure": "a calculated one, made by putting other elements into a structure from the Materials Project or the Crystallography Open Database and relaxing it with the learned potential PET-OMat"}, "values": {"band_gap_eV": 2.86, "gap_type": "indirect", "valence_top_at": "zone-boundary point k = (0, 0, 0.5)", "conduction_bottom_at": "Γ", "least_direct_gap_eV": 2.98, "least_direct_gap_at": "zone-boundary point k = (0, 0, 0.5)", "band_gap_with_spin_orbit_eV": 2.85}, "ground_state": {"method": "r²SCAN+rVV10", "program": "dft", "energy_above_hull_meV_per_atom": 0, "band_gap_eV": 2.18, "magnetic_order": "none"}, "notes_on_the_results": {"notes": ["The gap with spin–orbit coupling is HSE06's, less the 0.01 eV that the coupling takes from the gap in r²SCAN on this structure."]}, "run_times": {"this_property": ["HSE06 single point with band energies (9 atoms, 36 k-points, bands at 5 k-points): 17 s on 16 vCPUs (AMD EPYC).", "r²SCAN single point, 2 runs (9 atoms): 11 s (144 k-points) and 13 s (36 k-points) on 4 vCPUs.", "r²SCAN single point with band energies, 3 runs (9 atoms, 36 k-points): from 6 s (bands at 7 k-points) to 30 s (bands at 64 k-points) on 4 vCPUs, summing to 55 s.", "r²SCAN+SOC single point with band energies (9 atoms, 36 k-points, with a search for the band edges over many further k-points): 18 s on 16 vCPUs (AMD EPYC).", "Together these used 15 vCPU-minutes.", "Of these, the runs added for a study of the band edges with spin–orbit coupling (methods run: r²SCAN, r²SCAN+SOC) used 10 vCPU-minutes.", "A calculation may also rest on runs that weren't added for it."]}}